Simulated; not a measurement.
{"material": "amorphous Al₆₇La₃₃ oxynitride with 38% N", "nominal_atomic_percent": {"Al": 29.64, "La": 14.6, "N": 21.19, "O": 34.57}, "how_its_cells_were_made": "The learned potential PET-MAD-S 1.6 cooled 6 melts of about 100 atoms (starting temperature 3600 to 4300 K) at 78 to 95 K/ps, with its pressure corrected to DFT's, to 45% of their starting temperature, and then to 300 K in a few ps. VASP, in r²SCAN+rVV10 without spin, then relaxed each glass's atoms and volume at 0 K. Springs kept the hot anions from pairing. So fast a quench leaves more disorder than a real glass has, and the composition may really crystallise or unmix.", "cell": "Number 4 of 6. One cell's values scatter about the glass's.", "atoms_in_the_cell": {"Al": 29, "La": 14, "N": 21, "O": 33}, "structure": {"method": "A learned potential's quench, last relaxed in r²SCAN+rVV10 by our DFT code.", "cubic_cell_side_angstrom": 10.895, "positions_angstrom": {"Al": [[0.88, 6.8, 0.78], [5.58, 0.89, 2.8], [9.45, 7.55, 4.44], [8.76, 6.33, 7.25], [4.25, 3.43, 1.59], [10.58, 3.83, 7.69], [8.73, 0.51, 0.79], [7.01, 8.66, 6.05], [0.63, 10.47, 1.58], [7.53, 0.82, 5.35], [9.58, 0.83, 6.95], [9.55, 5.75, 2.12], [2.87, 5.41, 0.2], [6.14, 9.64, 0.45], [10.25, 3.33, 10.82], [3.5, 0.12, 10.38], [3.25, 6.15, 3.06], [7.54, 9.88, 3.28], [8.83, 4.54, 4.9], [3.63, 8.15, 0.66], [9.85, 1.29, 3.62], [2.31, 1.12, 3.51], [0.8, 6.27, 8.66], [1.25, 8.75, 4.04], [9.67, 8.62, 1.66], [10.2, 8.47, 6.9], [1.57, 1.84, 1.07], [6.17, 5.89, 6.18], [6.13, 1.8, 10.72]], "La": [[7.05, 3.41, 7.85], [8.28, 6.06, 10.26], [5.28, 7.49, 8.92], [4.46, 3.39, 4.89], [1.74, 0.38, 6.46], [2.57, 6.38, 6.28], [5.22, 0.24, 7.7], [0.76, 3.89, 3.54], [7.61, 3.21, 2.42], [1.06, 9.5, 9.51], [6.34, 6.62, 2.91], [4.37, 9.38, 4.24], [8.33, 9.64, 9.18], [2.83, 2.99, 8.78]], "N": [[7.06, 5.99, 7.89], [1.29, 4.76, 7.66], [5.99, 10.02, 2.28], [8.51, 8.36, 3.07], [10.41, 10.16, 7.62], [10.06, 7.15, 8.34], [7.02, 8.08, 10.55], [4.44, 9.44, 10.5], [0.55, 1.19, 2.61], [8.63, 7.78, 6.09], [7.74, 1.17, 7.17], [5.58, 2.18, 1.53], [7.18, 0.22, 10.66], [2.09, 0.15, 0.63], [9.42, 3.02, 4.02], [6.97, 4.83, 4.91], [10.03, 7.02, 0.9], [9.85, 5.83, 3.93], [10.0, 10.08, 0.47], [6.8, 10.08, 4.98], [4.68, 4.89, 2.65]], "O": [[3.99, 6.63, 10.66], [6.53, 1.77, 4.16], [2.07, 2.15, 4.95], [3.74, 10.02, 6.43], [1.32, 5.77, 10.28], [9.09, 2.19, 0.59], [5.76, 7.49, 5.44], [6.53, 9.11, 7.71], [6.74, 3.29, 9.98], [4.06, 0.84, 3.67], [7.85, 5.43, 1.64], [10.77, 2.12, 7.3], [4.18, 7.64, 2.28], [1.86, 8.23, 0.5], [2.57, 0.38, 8.75], [10.38, 4.35, 1.39], [2.66, 5.01, 4.41], [4.62, 1.39, 9.86], [9.7, 4.05, 9.28], [3.58, 3.86, 10.86], [2.03, 5.81, 1.78], [9.32, 4.67, 6.65], [4.57, 5.27, 6.67], [0.15, 8.24, 5.31], [1.99, 10.32, 4.25], [0.97, 2.68, 10.57], [9.42, 0.51, 5.16], [2.69, 2.64, 2.22], [8.53, 0.46, 2.62], [4.55, 2.41, 7.12], [2.54, 7.57, 4.14], [1.91, 7.64, 8.22], [0.33, 9.02, 2.59]]}}, "density": {"method": "The volume that VASP's r²SCAN+rVV10 gave after the learned potential's quench.", "known_error": "It was 4% from the measured density (root mean square) in 45 oxide glasses and dense films.", "g_per_cm3": 4.56}, "thermal_conductivity": {"method": "Calculated by the harmonic theory of Allen and Feldman, in r²SCAN+rVV10 without spin, by our plane-wave PAW DFT code. That relaxed the cell's atoms again at its volume, to 0.003 eV/Å, and found its force constants by perturbation theory, at 500 eV and Γ. They were interpolated to 4×4×4 wavevectors, with the long-ranged forces of the Born charges. A mode's diffusivity sums its couplings to the others by the heat flux, and we gave that sum's delta function a Gaussian's standard deviation of 1.3 meV, which is four spacings of the lower half of the modes. The modes have Bose–Einstein statistics, and the structure is frozen at every temperature. Anharmonicity, the long free paths of sound waves, any electrons' heat and a film's interfaces are left out.", "known_error": "It usually reads low, and it failed its check on films. For about 55 bulk oxide glasses at room temperature, it gave a median 0.8 of the measured value, and 0.65 to 1.1 for eight in ten. About a quarter of those were measured as diffusivities, which we multiplied by our own heat capacities. For 19 oxide and nitride films the median was 0.8 too, but that range was 0.5 to 1.6, and it predicted the changes between one laboratory's films no better than assuming none. In–Zn and In–Ga–Zn oxides read 0.45 to 0.75, and no oxide of Hf or Zr could be checked. Other temperatures are nearly unchecked, and the cold values can be much lower still, as Si₃N₄'s was at 100 K.", "at_300_k_w_per_m_k": 0.854, "along_x_y_and_z_at_300_k_w_per_m_k": [0.821, 0.959, 0.781], "by_temperature_w_per_m_k": {"100 K": 0.353, "150 K": 0.536, "200 K": 0.677, "250 K": 0.78, "300 K": 0.854, "400 K": 0.948, "500 K": 1.0, "600 K": 1.03}}, "dielectric_response": {"method": "Perturbation theory in r²SCAN+rVV10 by our DFT code, on a shifted 2×2×2 mesh, with the ions' part from the harmonic modes at Γ. One soft mode can dominate that part in a cell.", "known_error": "These weren't themselves checked against measurements. In 356 oxide cells both constants were a median 2% above those of a method in VASP, whose static constant erred by about 25% against measured oxides. That one was 1.6 to 1.8 times too high for five of nine films with much La or Zr, and only 0.4 to 0.6 of the four highest measured constants, those of Nb₂O₅, SrTa₂O₆, LaLuO₃ and a bismuth borate.", "electronic_dielectric_constant": 4.17, "static_dielectric_constant": 20.3, "mean_born_charges_e": {"Al": 2.61, "La": 3.98, "N": -2.64, "O": -2.3}}, "run_times": ["r²SCAN+rVV10 relaxation, perturbation theory with a field and Allen–Feldman sums in our DFT code (97 atoms): 367 s on 16 vCPUs (AMD EPYC)."]}